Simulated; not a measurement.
{"formula": "Ca2B5O9Cl·H2O", "space_group": "P1", "property": "spin–orbit splittings at the band edges", "method": {"name": "r²SCAN with spin–orbit coupling", "program": "dft", "known_error": "In our tests on 11 semiconductors with no atom heavier than tellurium, r²SCAN's split-off energies were typically 5% under the measured ones (in Carrier and Wei, arXiv:cond-mat/0403409), while its gaps are usually too narrow, and its spin splittings have had only one test against measurement (Sakano et al., arXiv:1205.3005)."}, "notes": ["The bands, and so the gap, were made self-consistent with spin–orbit coupling, with no atom moved.", "Coordinates of k are in the reciprocal axes of the conventional cell.", "The remaining notes are on the crystal's structure and ground state.", "The gap in r²SCAN is typically 20 to 30% too narrow, by our tests."], "structure": {"cell": {"a": 6.272, "b": 6.464, "c": 6.563, "alpha": 74.04, "beta": 61.78, "gamma": 61.38}, "sites": [["Ca", "1a", 0, 0, 0], ["Ca", "1a", 0.1036, 0.5505, 0.5541], ["H", "1a", 0.6847, 0.5184, 1.0169], ["H", "1a", 0.9235, 0.4782, 0.0678], ["B", "1a", 0.0353, 0.0987, 0.5284], ["B", "1a", 0.3916, 0.997, 0.1326], ["B", "1a", 0.5037, 0.8779, 0.463], ["B", "1a", 0.6225, 0.4296, 0.5481], ["B", "1a", 0.6338, 0.0219, 0.6832], ["O", "1a", 0.1344, 0.0335, 0.2903], ["O", "1a", 0.2446, 0.0572, 0.5883], ["O", "1a", 0.4299, 0.9968, 0.9114], ["O", "1a", 0.469, 0.6551, 0.4997], ["O", "1a", 0.5208, 0.2694, 0.5897], ["O", "1a", 0.5857, 0.9441, 0.205], ["O", "1a", 0.7011, 0.8544, 0.5295], ["O", "1a", 0.8682, 0.3576, 0.5415], ["O", "1a", 0.8796, 0.969, 0.7006], ["O", "1a", 0.8769, 0.4339, 0.9694], ["Cl", "1a", 0.2901, 0.5296, 0.0806]], "relaxed_in": "r²SCAN", "starting_structure": "a measured one from the Crystallography Open Database"}, "values": {"r²SCAN_gap_without_the_coupling_eV": 5.8, "r²SCAN_gap_with_the_coupling_eV": 5.8, "valence_top_at": "near k = (0.42, 0.5, 0.5)", "conduction_bottom_at": "Γ", "valence_spin_splitting_meV": 1, "valence_spin_splitting_coefficient_α_eV_Å": "under 0.05", "conduction_spin_splitting_meV": 0, "conduction_spin_splitting_coefficient_α_eV_Å": "under 0.05"}, "ground_state": {"method": "r²SCAN", "program": "dft", "energy_above_hull_meV_per_atom": 0, "magnetic_order": "none"}, "notes_on_the_results": {"notes": ["Without the coupling, neither edge is a threefold level that lies clear of the other bands, so no split-off energy is given.", "Spins at the valence edge: the band's two branches lie within 1 meV of each other. Near the zone-boundary point k = (0.5, 0.5, 0.5) they have no splitting that is linear in k, or one with a coefficient under 0.05 eV Å. The fit gives about 0.005, which is too small to be resolved here.", "Spins at the conduction edge: the band's two branches lie within 1 meV of each other. Near Γ they have no splitting that is linear in k, or one with a coefficient under 0.05 eV Å."]}, "run_times": {"this_property": ["r²SCAN+SOC single point with band energies (20 atoms, 4×4×4 k-mesh, with a search for the band edges over many further k-points): 61 s on 16 vCPUs (AMD EPYC)."]}}